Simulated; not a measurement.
{"formula": "Sr2Ni(PO4)2", "space_group": "P2_1/c", "property": "electronic permittivity and Born charges", "method": {"name": "HSE06 perturbation theory, with the ions held, on the structure from r²SCAN+U (U = 2.4 eV on Ni), in its magnetic order", "program": "dft", "known_error": "In our tests of HSE06 on 15 magnetic insulators, beside four in which it gave no value or didn't finish, the electronic permittivity was typically 6% from the measured one, and no crystal's mean error was much over 10%, except in two compounds of Eu, whose values were 20 and 51% too high."}, "notes": ["The indices and the reflectance, at normal incidence, hold well below the gap and above the vibrations, and the polarisability is by Clausius and Mossotti's relation. A single permittivity is a mean over directions, and the single index and the reflectance follow from the mean electronic permittivity. The principal indices are listed lowest first, and the birefringence is their spread.", "Tensors have x along a and y in the plane of a and b, and a Born tensor is that of the atom at its site's listed position, with a row for each direction of the field. An element's sites are numbered in the structure's order.", "The structure's stability wasn't tested in HSE06.", "The remaining notes are on the crystal's structure and ground state.", "In our tests on oxides of divalent Mn or Ni, the gap in r²SCAN with a U was mostly too narrow, by up to 1.8 eV.", "r²SCAN+U can choose the wrong magnetic order, or give one to a crystal that really has none."], "caution": "The crystal's structure or ground state is in some doubt; see the notes after the results.", "structure": {"cell": {"a": 11.69, "b": 9.978, "c": 9.029, "beta": 97.47}, "sites": [["Sr", "4e", 0.153, 0.1495, 0.6662], ["Sr", "4e", 0.189, 0.727, 0.3382], ["Sr", "4e", 0.494, 0.6155, 0.6957], ["Ni", "2a", 0, 0, 0], ["Ni", "4e", 0.3244, 0.1094, 0.3739], ["P", "4e", 0.043, 0.0678, 0.2889], ["P", "4e", 0.2873, 0.0739, 0.9911], ["P", "4e", 0.374, 0.6011, 0.0625], ["O", "4e", 0.0215, 0.1558, 0.1428], ["O", "4e", 0.0562, 0.5767, 0.7298], ["O", "4e", 0.0633, 0.5824, 0.1308], ["O", "4e", 0.1515, 0.1172, 0.3873], ["O", "4e", 0.1651, 0.0203, 0.9343], ["O", "4e", 0.2948, 0.7073, 0.1155], ["O", "4e", 0.296, 0.1296, 0.1494], ["O", "4e", 0.3152, 0.1882, 0.8846], ["O", "4e", 0.3441, 0.045, 0.6025], ["O", "4e", 0.3572, 0.6019, 0.8883], ["O", "4e", 0.3737, 0.5384, 0.4701], ["O", "4e", 0.4985, 0.6321, 0.1322]], "relaxed_in": "r²SCAN+U (U = 2.4 eV on Ni)", "starting_structure": "a measured one from the Crystallography Open Database"}, "values": {"electronic_permittivity": 2.72, "refractive_index": 1.65, "principal_refractive_indices": [1.638, 1.645, 1.668], "birefringence": 0.03, "reflectance_below_the_gap": 0.06, "electronic_polarisability_Å3_per_formula_unit": 15.2, "electronic_permittivity_tensor": [[2.75, 0, 0.04], [0, 2.68, 0], [0.04, 0, 2.74]], "born_charges_e": [{"site": "Sr1", "mean": 2.5, "tensor": [[2.4, 0.08, 0.03], [-0.02, 2.58, 0.11], [-0.08, -0.01, 2.53]]}, {"site": "Sr2", "mean": 2.52, "tensor": [[2.58, 0.17, 0.14], [0.16, 2.67, 0.12], [0.13, 0.02, 2.29]]}, {"site": "Sr3", "mean": 2.5, "tensor": [[2.65, -0.01, 0.03], [0.04, 2.34, -0.16], [-0.03, -0.2, 2.5]]}, {"site": "Ni1", "mean": 2.04, "tensor": [[2.19, 0.23, -0.14], [0.3, 1.32, 0.3], [-0.02, 0.36, 2.63]]}, {"site": "Ni2", "mean": 2.16, "tensor": [[2.28, -0.17, 0.11], [-0.12, 2.15, -0.28], [0.21, -0.26, 2.06]]}, {"site": "P1", "mean": 3.23, "tensor": [[3.43, 0.29, 0.29], [0.21, 2.86, 0.21], [0.19, 0.24, 3.41]]}, {"site": "P2", "mean": 3.44, "tensor": [[3.42, 0.05, 0.01], [0.15, 3.31, -0.09], [-0.05, 0.14, 3.6]]}, {"site": "P3", "mean": 3.27, "tensor": [[3.33, 0.03, 0.28], [-0.09, 3.34, 0.31], [0.18, 0.36, 3.15]]}, {"site": "O1", "mean": -1.71, "tensor": [[-1.42, -0.12, -0.08], [-0.11, -1.79, 0.16], [-0.07, 0.11, -1.93]]}, {"site": "O2", "mean": -1.67, "tensor": [[-1.32, -0.14, -0.06], [-0.18, -2.05, 0.1], [-0.05, 0.08, -1.65]]}, {"site": "O3", "mean": -1.64, "tensor": [[-2.06, 0.02, 0.21], [0.05, -1.35, -0.02], [0.29, -0.02, -1.51]]}, {"site": "O4", "mean": -1.73, "tensor": [[-2.23, -0.36, -0.58], [-0.32, -1.15, -0.23], [-0.57, -0.24, -1.8]]}, {"site": "O5", "mean": -1.76, "tensor": [[-2.45, -0.46, -0.29], [-0.48, -1.4, -0.15], [-0.23, -0.15, -1.43]]}, {"site": "O6", "mean": -1.7, "tensor": [[-1.8, 0.46, 0.27], [0.47, -1.72, -0.25], [0.29, -0.29, -1.57]]}, {"site": "O7", "mean": -1.72, "tensor": [[-1.18, 0.15, 0.02], [0.13, -1.31, -0.27], [0.06, -0.47, -2.68]]}, {"site": "O8", "mean": -1.83, "tensor": [[-1.54, -0.26, 0.19], [-0.28, -2.23, 0.56], [0.18, 0.53, -1.7]]}, {"site": "O9", "mean": -1.71, "tensor": [[-1.44, 0.38, -0.04], [0.33, -1.99, -0.1], [-0.05, -0.11, -1.69]]}, {"site": "O10", "mean": -1.73, "tensor": [[-1.35, 0.07, 0.09], [0.09, -1.61, -0.03], [0.1, -0.07, -2.23]]}, {"site": "O11", "mean": -1.73, "tensor": [[-1.91, -0.48, -0.07], [-0.45, -1.82, -0.11], [-0.07, -0.1, -1.48]]}, {"site": "O12", "mean": -1.73, "tensor": [[-2.49, -0.2, -0.49], [-0.16, -1.49, -0.15], [-0.44, -0.18, -1.21]]}]}, "ground_state": {"method": "r²SCAN+U", "program": "dft", "energy_above_hull_meV_per_atom": 0, "magnetic_order": "ferrimagnetic", "kind_of_order_is_decided_in_this_method": false}, "notes_on_the_results": {"notes": ["The remaining notes are on the crystal's structure and ground state.", "The magnetic order is undecided, since the lowest states are too close to rank with confidence.", "The gap depends on the order: in r²SCAN+U and on the same k-points, another state, with opposed spins and no net moment, has a gap that is 0.06 eV wider."]}, "run_times": {"this_property": ["HSE06 single point (78 atoms, 4 k-points, spin-polarised): 1.7 min on 16 vCPUs (AMD EPYC).", "HSE06 DFPT permittivity and Born charges with their ground state (78 atoms, 4 k-points, further k-points of its own for the field's response, spin-polarised): 61 min on 32 vCPUs (Intel Xeon).", "Together these used 33 vCPU-hours."]}}